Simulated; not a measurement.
{"material": "amorphous SiO₂/largely crystalline HfO₂ with an oxide layer of 50% Lu and 50% Y", "family": "dipole layers between amorphous silica and largely crystalline hafnia", "design": {"dopant": "Lu", "codopant": "Y", "share": 50}, "added_cations_1e14_per_cm2": {"Lu": 3.63, "Y": 3.63}, "method": "Learned potentials made this structure. NEP89 quenched the two films, and PET-MAD relaxed them, and then, with every mass set to 25 u, melted the middle of the stack at 5000 K, held it at 3200 K for 4.5 ps, cooled it to 1400 K in 9 ps and then to 100 K, and relaxed it. r²SCAN at 500 eV (PAW, Γ point, dipole correction) then relaxed it for up to 12 steps, towards 0.12 eV/Å. Atoms tagged 0 stayed where the potentials put them, and those tagged 2 moved as one body. The undoped stacks' and crystalline oxides' values were calculated beforehand in the DFT code, with the same PAW files. A threshold shift is the vacuum step of a blank, which is the same stack with a layer of HfO₂, less this stack's.", "check_against_measurements": "This method missed its check: for six elements, differences between mean shifts were 0.32 V off, where 0.25 was allowed and predicting no change gives 0.44. That supports a large change's direction, and not its size. The other quantities are unchecked. No measured shift was compared for Lu. Measured with Y alone, in other stacks: −0.14 V for 0.1 nm of its oxide, and −0.22 V for 0.7 nm (Zheng et al., IEEE Transactions on Electron Devices, 2022).", "limits": "There is no silicon channel, gate metal or fixed charge, and the layer was put at the interface by hand. The potentials have no explicit long-range electrostatics. PET-MAD's energies favour large dipoles more than r²SCAN's do, so it probably exaggerates differences between layers. The slab's free faces can set its gap. The melt's height is fixed by an assumed volume for each oxide, which the added thickness mostly repeats.", "note": "This is one small glass. Its step scatters from glass to glass by 0.6 to 1.2 V, depending on the layer, so only the mean of many is a prediction. A state's shares are as the DFT code divides it among the atoms, and another division would give other shares.", "zero_of_the_shifts": "The blank only adds HfO₂ to HfO₂, which should shift nothing, yet its vacuum step lies 0.26 ± 0.05 V from that of the stack with no layer, for an unknown cause. So the zero of these shifts is unsure by about that much, and those from the blank were mostly more negative than the measured ones.", "threshold_shift_of_all_cells_V": {"mean": -0.373, "standard_error": 0.077, "cells": 128, "mean_from_the_stack_with_no_layer": -0.108}, "r2SCAN": {"vacuum_step_hafnia_less_silica_eV": -0.117, "slab_gap_eV": 3.987, "highest_filled_state_shares": {"O": 0.95, "Si": 0.0, "Hf": 0.05, "Lu": 0.0, "Y": 0.0}, "lowest_empty_state_shares": {"O": 0.5, "Si": 0.01, "Hf": 0.4, "Lu": 0.04, "Y": 0.04}, "threshold_shift_V": -0.337, "largest_force_left_eV_per_angstrom": 0.096, "dopants": {"Lu": {"effective_coordination_number": 4.9, "oxygen_bond_angstrom": 2.231, "share_of_its_oxygens_on_Si": 0.53, "share_of_its_oxygens_on_Hf": 0.53}, "Y": {"effective_coordination_number": 5.8, "oxygen_bond_angstrom": 2.312, "share_of_its_oxygens_on_Si": 0.43, "share_of_its_oxygens_on_Hf": 0.57}}, "Si_O_Si_bridges": 41, "oxygens_on_one_Si": 14, "O_O_bonds": 0}, "structure_from_the_learned_potentials": {"cell_angstrom": [10.5, 10.5, 30.0], "elements": "O O Si Si Si O O O Si O O Si O O Si O Si O Si Si O O O O O Si O Si O O O O Si O Si Si O O Si O O O O Si O O O O O O Si O O Si O O O O O O Si O Si O Si Si O O O Si Si O O O O O O O Hf O O Hf O Hf O Hf Hf O Hf O Hf Hf O O Hf O O O Hf O O O O O O Hf O O Hf O O Hf O O Hf O Hf O Hf O Hf Hf Hf O Hf O Hf O O O Hf O O O O O O O O O Hf O O Hf O O O O O Lu O Y O Lu O Lu Y Y O Y O O O Lu", "tags": "11100011100110011011101000011110000000100010011110101111001111101011100022111121112122111221121122212221122111211111211112212211121212112211111211111111111111111111", "positions_angstrom": [[6.672, 2.227, 9.919], [1.234, 1.122, 13.073], [2.806, 9.584, 12.172], [5.177, 0.056, 7.225], [10.236, 8.836, 7.611], [8.065, 0.122, 8.924], [1.319, 3.001, 18.016], [5.825, 0.26, 11.407], [6.759, 3.371, 11.103], [1.141, 4.42, 8.004], [4.697, 5.555, 6.044], [0.438, 1.716, 11.79], [9.976, 0.805, 10.845], [2.021, 5.082, 5.639], [1.091, 3.98, 6.438], [2.371, 10.376, 10.82], [8.046, 8.609, 12.564], [6.965, 6.523, 7.187], [9.177, 10.144, 10.035], [4.687, 4.897, 9.789], [1.251, 6.114, 9.991], [5.476, 10.496, 8.788], [8.361, 6.746, 9.663], [4.266, 1.364, 6.826], [8.49, 2.088, 7.195], [3.159, 6.142, 6.17], [2.283, 10.496, 5.854], [5.562, 1.04, 10.016], [5.32, 6.569, 12.914], [1.574, 2.335, 10.708], [4.556, 6.397, 10.389], [9.384, 10.019, 6.815], [2.674, 8.983, 6.368], [4.204, 9.258, 6.945], [2.622, 1.268, 6.838], [8.585, 3.684, 6.851], [8.774, 4.814, 8.032], [2.877, 6.382, 7.757], [2.559, 1.237, 9.95], [6.706, 0.15, 6.618], [2.934, 7.616, 5.486], [1.292, 8.655, 7.199], [8.609, 1.722, 15.072], [8.154, 0.487, 7.346], [1.854, 2.555, 6.259], [8.379, 9.36, 11.195], [3.15, 4.423, 9.549], [9.398, 8.536, 13.525], [3.768, 8.378, 11.748], [9.471, 7.399, 7.418], [2.624, 2.844, 17.066], [7.084, 4.106, 6.26], [7.803, 4.573, 10.872], [0.489, 8.621, 14.131], [5.274, 4.038, 11.026], [2.806, 6.01, 12.556], [10.009, 3.853, 6.005], [5.543, 4.683, 8.408], [5.777, 1.018, 14.203], [1.535, 9.007, 12.967], [8.504, 6.009, 11.114], [3.892, 10.489, 13.091], [5.598, 10.47, 12.972], [2.164, 1.002, 8.398], [4.079, 6.797, 11.918], [2.068, 5.464, 8.82], [9.846, 5.756, 12.011], [4.082, 1.727, 10.111], [7.002, 2.652, 12.49], [8.352, 6.4, 8.05], [6.032, 5.204, 6.934], [10.206, 9.215, 9.191], [9.285, 3.317, 22.869], [1.779, 10.178, 22.251], [8.698, 1.372, 20.592], [0.147, 4.405, 15.616], [7.777, 7.036, 12.215], [5.859, 6.068, 16.888], [3.222, 8.578, 22.699], [8.283, 9.106, 17.509], [5.923, 3.497, 19.538], [8.43, 10.18, 19.427], [9.864, 8.661, 24.514], [5.82, 3.797, 21.614], [1.81, 1.583, 24.176], [2.991, 1.541, 22.513], [4.309, 7.626, 17.15], [5.004, 5.745, 21.597], [7.005, 2.834, 14.471], [4.039, 3.36, 22.665], [8.596, 1.398, 22.665], [1.405, 9.978, 20.224], [0.733, 8.121, 19.616], [6.72, 4.734, 23.41], [5.808, 10.443, 21.686], [9.608, 6.567, 17.02], [9.676, 7.011, 22.628], [7.122, 7.724, 24.441], [5.847, 6.598, 23.489], [3.234, 4.31, 16.655], [9.79, 10.153, 22.374], [1.415, 3.533, 22.376], [1.891, 8.629, 24.329], [6.6, 1.978, 22.097], [2.631, 10.182, 18.669], [0.536, 6.904, 24.089], [1.633, 6.793, 22.39], [1.84, 1.634, 20.677], [7.726, 7.145, 17.24], [0.766, 7.041, 14.529], [1.802, 5.008, 24.399], [4.423, 0.351, 18.781], [7.598, 4.722, 14.475], [5.032, 3.949, 14.506], [10.185, 4.602, 17.621], [7.666, 9.092, 20.898], [8.63, 5.221, 22.63], [4.386, 6.922, 19.072], [7.965, 3.001, 19.46], [2.651, 4.978, 20.606], [2.3, 6.822, 19.602], [2.933, 5.154, 22.69], [0.422, 3.366, 24.07], [4.024, 6.836, 15.304], [8.292, 8.521, 23.036], [9.806, 1.401, 24.357], [5.962, 7.452, 20.431], [7.774, 4.306, 21.011], [2.937, 8.491, 20.75], [7.289, 10.314, 23.033], [1.317, 3.506, 20.132], [9.826, 5.192, 24.41], [6.269, 2.396, 16.365], [5.306, 8.369, 22.252], [7.318, 6.84, 22.007], [7.275, 6.886, 19.11], [3.852, 6.744, 23.751], [4.218, 0.002, 22.937], [10.338, 10.338, 18.922], [0.985, 5.467, 18.829], [5.829, 5.911, 14.662], [9.927, 3.606, 19.633], [4.468, 1.162, 20.639], [0.598, 10.251, 23.963], [7.44, 7.196, 15.181], [0.465, 9.497, 15.46], [8.225, 4.109, 17.777], [5.508, 9.453, 19.825], [3.894, 2.175, 17.869], [5.373, 3.908, 17.506], [2.253, 1.999, 15.715], [7.093, 0.374, 16.353], [2.09, 3.749, 13.651], [3.544, 2.292, 14.047], [10.219, 3.011, 12.436], [2.347, 5.527, 14.852], [0.358, 8.594, 17.448], [9.23, 6.128, 14.281], [6.731, 9.301, 13.283], [1.28, 4.69, 11.628], [2.362, 7.501, 17.539], [7.29, 1.059, 18.465], [5.141, 9.508, 17.115], [0.226, 2.429, 14.56]]}, "structure_after_r2SCAN": {"cell_angstrom": [10.5, 10.5, 30.0], "elements": "O O Si Si Si O O O Si O O Si O O Si O Si O Si Si O O O O O Si O Si O O O O Si O Si Si O O Si O O O O Si O O O O O O Si O O Si O O O O O O Si O Si O Si Si O O O Si Si O O O O O O O Hf O O Hf O Hf O Hf Hf O Hf O Hf Hf O O Hf O O O Hf O O O O O O Hf O O Hf O O Hf O O Hf O Hf O Hf O Hf Hf Hf O Hf O Hf O O O Hf O O O O O O O O O Hf O O Hf O O O O O Lu O Y O Lu O Lu Y Y O Y O O O Lu", "tags": "11100011100110011011101000011110000000100010011110101111001111101011100022111121112122111221121122212221122111211111211112212211121212112211111211111111111111111111", "positions_angstrom": [[6.626, 2.229, 9.869], [1.186, 1.091, 12.981], [2.702, 9.544, 12.092], [5.177, 0.056, 7.225], [10.236, 8.836, 7.611], [8.065, 0.122, 8.924], [1.077, 2.929, 17.767], [5.775, 0.228, 11.361], [6.726, 3.359, 11.061], [1.141, 4.42, 8.004], [4.697, 5.555, 6.044], [0.377, 1.697, 11.722], [9.919, 0.774, 10.814], [2.021, 5.082, 5.639], [1.091, 3.98, 6.438], [2.308, 10.366, 10.756], [7.942, 8.557, 12.51], [6.965, 6.523, 7.187], [9.141, 10.103, 10.027], [4.654, 4.878, 9.761], [1.237, 6.129, 9.964], [5.476, 10.496, 8.788], [8.336, 6.747, 9.647], [4.266, 1.364, 6.826], [8.49, 2.088, 7.195], [3.159, 6.142, 6.17], [2.283, 10.496, 5.854], [5.526, 1.045, 10.002], [5.241, 6.554, 12.763], [1.512, 2.332, 10.652], [4.468, 6.389, 10.293], [9.384, 10.019, 6.815], [2.674, 8.983, 6.368], [4.204, 9.258, 6.945], [2.622, 1.268, 6.838], [8.585, 3.684, 6.851], [8.774, 4.814, 8.032], [2.877, 6.382, 7.757], [2.528, 1.243, 9.942], [6.706, 0.15, 6.618], [2.934, 7.616, 5.486], [1.292, 8.655, 7.199], [8.513, 1.666, 14.98], [8.154, 0.487, 7.346], [1.854, 2.555, 6.259], [8.307, 9.31, 11.149], [3.127, 4.382, 9.514], [9.281, 8.526, 13.467], [3.658, 8.352, 11.631], [9.471, 7.399, 7.418], [2.424, 2.795, 16.885], [7.084, 4.106, 6.26], [7.779, 4.546, 10.81], [0.371, 8.632, 14.02], [5.249, 4.046, 11.008], [2.716, 5.994, 12.471], [10.009, 3.853, 6.005], [5.543, 4.683, 8.408], [5.687, 0.971, 14.099], [1.407, 8.956, 12.83], [8.458, 5.986, 11.084], [3.8, 10.415, 13.021], [5.497, 10.406, 12.899], [2.164, 1.002, 8.398], [3.974, 6.782, 11.815], [2.068, 5.464, 8.82], [9.793, 5.739, 11.975], [4.047, 1.733, 10.13], [6.944, 2.606, 12.428], [8.352, 6.4, 8.05], [6.032, 5.204, 6.934], [10.206, 9.215, 9.191], [9.023, 3.184, 22.591], [1.517, 10.045, 21.972], [8.494, 1.265, 20.334], [-0.024, 4.358, 15.408], [7.694, 6.985, 12.163], [5.65, 6.024, 16.674], [2.96, 8.445, 22.421], [8.095, 9.0, 17.303], [5.672, 3.377, 19.288], [8.245, 10.071, 19.211], [9.602, 8.528, 24.236], [5.564, 3.665, 21.359], [1.548, 1.45, 23.897], [2.729, 1.408, 22.234], [4.088, 7.578, 16.925], [4.743, 5.611, 21.322], [6.925, 2.784, 14.413], [3.777, 3.227, 22.387], [8.334, 1.266, 22.386], [1.23, 9.874, 19.92], [0.515, 8.019, 19.313], [6.458, 4.601, 23.131], [5.553, 10.304, 21.417], [9.37, 6.454, 16.763], [9.414, 6.878, 22.35], [6.86, 7.592, 24.162], [5.585, 6.465, 23.21], [3.021, 4.268, 16.475], [9.528, 10.02, 22.096], [1.153, 3.4, 22.097], [1.629, 8.496, 24.051], [6.357, 1.842, 21.795], [2.482, 10.065, 18.379], [0.274, 6.771, 23.811], [1.371, 6.66, 22.112], [1.61, 1.517, 20.382], [7.506, 7.064, 17.052], [0.637, 7.076, 14.495], [1.54, 4.876, 24.12], [4.258, 0.28, 18.522], [7.486, 4.672, 14.38], [4.939, 3.891, 14.418], [9.924, 4.496, 17.404], [7.389, 8.987, 20.623], [8.368, 5.088, 22.352], [4.148, 6.782, 18.797], [7.704, 2.876, 19.206], [2.402, 4.845, 20.315], [2.059, 6.692, 19.314], [2.671, 5.021, 22.412], [0.16, 3.233, 23.791], [3.879, 6.805, 15.082], [8.03, 8.388, 22.757], [9.544, 1.268, 24.079], [5.691, 7.32, 20.171], [7.524, 4.181, 20.736], [2.694, 8.345, 20.473], [7.027, 10.182, 22.755], [1.048, 3.389, 19.897], [9.564, 5.059, 24.132], [6.099, 2.278, 16.234], [5.044, 8.236, 21.974], [7.053, 6.719, 21.736], [7.062, 6.763, 18.907], [3.59, 6.612, 23.472], [3.956, -0.131, 22.659], [10.15, 10.24, 18.66], [0.665, 5.385, 18.62], [5.707, 5.855, 14.503], [9.665, 3.467, 19.353], [4.222, 1.046, 20.375], [0.336, 10.118, 23.685], [7.274, 7.161, 14.998], [0.374, 9.578, 15.294], [7.947, 4.018, 17.529], [5.21, 9.307, 19.561], [3.686, 2.136, 17.676], [5.181, 3.854, 17.274], [2.101, 1.93, 15.544], [6.88, 0.227, 16.162], [2.009, 3.731, 13.523], [3.436, 2.272, 13.926], [10.131, 2.973, 12.362], [2.197, 5.521, 14.734], [0.145, 8.488, 17.184], [9.122, 6.077, 14.237], [6.623, 9.243, 13.222], [1.185, 4.659, 11.568], [2.133, 7.358, 17.251], [7.01, 0.884, 18.283], [4.982, 9.431, 16.839], [0.101, 2.342, 14.471]]}, "run_times": ["melt and quench of 2 cells with the learned potential PET-MAD, 64 runs (164 atoms): 2,047 to 5,212 s each on 4 vCPUs (AMD EPYC, Intel Xeon).", "r²SCAN relaxation, 128 runs (164 atoms): 135 to 1,045 s each on 16 vCPUs (AMD EPYC, Intel Xeon).", "HSE06 single point, 4 runs (164 atoms): 810 to 1,024 s each on 16 vCPUs (Intel Xeon)."]}